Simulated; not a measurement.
{"formula": "Ag2WO4", "space_group": "Fd-3m", "property": "relaxed structure and ground state", "method": {"name": "HSEsol", "program": "dft", "in_general": "The crystal is relaxed with density functional theory in a plane-wave PAW code, using HSEsol, a hybrid of PBEsol with a quarter of exact exchange at short range, with spin. DFT starts from a learned potential's guess (PET-MAD or PET-OMat) where that lies near the starting structure, and from the starting structure too where the guess goes far. A few collinear magnetic orders are tried wherever a moment survives, and the relaxation keeps the starting symmetry unless such an order lowers it. All this is at 0 K, for perfectly ordered crystals, without zero-point energy, spin–orbit coupling, a Hubbard U or long-range dispersion forces. Here r²SCAN relaxes each crystal first and searches its magnetic orders. HSEsol then relaxes it again on a coarser k-mesh, and its energy is corrected to the usual mesh by the change that r²SCAN shows between the two. In HSE06, where we tested it, that leaves an error of about 2 meV per atom in an insulator, and up to 20 in a metal. Where both functionals give a crystal no moments and a gap of over 0.15 eV, and r²SCAN shows that the coarser mesh displaces its structure, that is corrected in the same way.", "caveats": ["HSEsol keeps HSE06's screening length, which HSE06's authors chose partly by its agreement with 13 solids' measured band gaps, and this crystal may have been among them."]}, "values": {"volume_Å3_per_atom": 14.27, "density_g_per_cm3": 7.71, "formation_energy_eV_per_atom": -1.245, "band_gap_eV": 3.2, "least_direct_gap_eV": 3.2, "magnetic_order": "none"}, "structure": {"origin_choice": 2, "cell": {"a": 9.279}, "sites": [["Ag", "16c", 0, 0, 0], ["W", "8b", 0.375, 0.375, 0.375], ["O", "32e", 0.2648, 0.2648, 0.2648]], "relaxed_in": "HSEsol", "starting_structure": "a calculated one from the Open Quantum Materials Database", "before_relaxation": {"space_group": "Fd-3m", "origin_choice": 2, "cell": {"a": 9.34}, "sites": [["Ag", "16c", 0, 0, 0], ["W", "8b", 0.375, 0.375, 0.375], ["O", "32e", 0.2635, 0.2635, 0.2635]]}}, "notes_on_the_results": {"notes": ["Relaxed Ag₂WO₄: space group Fd-3m, 14 atoms in the primitive cell, 14.27 Å³ per atom, 7.71 g/cm³", "Neighbours: Ag has 6 O at 2.46 Å [AgO₆ octahedron, angles 84 to 96°]. W has 4 O at 1.77 Å [WO₄ tetrahedron]. O has 1 W at 1.77 Å and 3 Ag at 2.46 Å. The shortest Ag–Ag distance is 3.28 Å and Ag–W 3.85 Å.", "Formation energy: −1.245 eV per atom, from fcc Ag (space group Fm-3m), bcc W (space group Im-3m) and O₂ molecules.", "Magnetism: no moments.", "r²SCAN had relaxed the crystal to 14.57 Å³ per atom.", "Band gap (HSEsol): 3.20 eV, direct, at Γ. On this structure r²SCAN's gap is 2.15 eV, and direct."]}, "run_times": {"this_calculation": ["The learned potential PET-MAD, first guess at the structure, which DFT may not use (14 atoms): 17 s on 4 vCPUs (AMD EPYC).", "r²SCAN single point, 4 runs (14 atoms): from 4 s (3×3×3 k-mesh) to 10 s (4×4×4 k-mesh, spin-polarised) on 4 vCPUs (AMD EPYC), summing to 27 s.", "r²SCAN relaxation (14 atoms, 4×4×4 k-mesh, 5 steps): 12 s on 4 vCPUs (AMD EPYC).", "HSEsol relaxation (14 atoms, 3×3×3 k-mesh, 4 steps): 52 s on 16 vCPUs (Intel Xeon).", "r²SCAN single point with band energies, 2 runs (14 atoms, 4×4×4 k-mesh): 7 s (bands at 2 k-points) and 17 s (bands at 32 k-points) on 4 vCPUs (AMD EPYC).", "HSEsol single point (14 atoms, 4×4×4 k-mesh): 13 s on 16 vCPUs (AMD EPYC).", "Together these used 23 vCPU-minutes."]}}